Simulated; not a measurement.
{"material": "amorphous Si₀.₇Hf₀.₃O₂ on GaN", "family": "amorphous insulators on GaN and silicon carbide", "design": {"channel": "GaN", "host": "Si", "guest": "Hf", "share": 0.3, "nitrogen": 0}, "what": "one periodic stack of amorphous Si₀.₇Hf₀.₃O₂ and GaN(0001), with two interfaces", "formula": "Ga120Hf12H18N120O89Si28", "method": "Quenched from the melt with the learned potential PET-MAD, and partly relaxed in r²SCAN with the channel's inner planes held. The barriers use this stack's line-up, HSE06 edges for the channel, and dielectric-dependent PBE0 edges for the vibrating glass. The channel is two mirrored halves, whose backs are capped with hydrogen and face each other across a gap.", "check_against_measurements": {"summary": "Barriers for holes were compared with 18 photoemission values from three groups, mostly of simple oxides on GaN. A change of insulator within one group's values was 0.63 eV off, against 1.03 eV for predicting no change, but among the metal oxides alone it was hardly better than predicting no change. Barriers for electrons failed the same check (1.6 eV off, no better than no change), and oxynitrides, the interface's own dipole and the other properties are unchecked.", "properties": {"barrier for holes": {"bar": "missed, with an error in a change of 0.63 eV, where 0.5 was allowed and predicting no change gives 1.03", "least_change_taken_as_resolved": "0.65 eV"}}, "failed": {"barrier for electrons": "an error in a change of 1.63 eV, against a bar of 0.50 and 1.60 for predicting no change"}}, "caveats": ["The hybrid's gaps of these glasses can miss those of real films by about 2 eV either way. Silica's is 9.9 eV against a measured 8.9 (Afanas'ev and Stesmans, 2000), and MgO's barriers on GaN are 2.3 eV for holes and 0.1 for electrons, against a measured 1.2 and 2.8 (Supardan and colleagues, 2019)."], "caution": "Some of these results are doubtful; see the notes after them.", "against_photoemission": "This very pair wasn't compared. In the check's SiO₂ on GaN, the barrier for holes is within 0.1 eV of the median of 2 series of measurements (whose values span 1.2 eV). This design may miss by another amount.", "quench_ps": 13.8, "barriers_ev": {"electrons": 2.774, "holes": 2.517}, "r2scan_gap_at_one_k_point_ev": 2.373, "largest_force_left_ev_angstrom": 0.099, "structure_from_learned_potential": {"lattice_angstrom": [[9.567, 5.524, 0.0], [-9.567, 5.524, 0.0], [0.0, 0.0, 46.644]], "sites_fractional": [["Ga", 0.9963, 0.4955, 0.5996], ["Ga", 0.1711, 0.8259, 0.5997], ["Ga", 0.0044, 0.0009, 0.6035], ["Ga", 0.1657, 0.3441, 0.6043], ["Ga", 0.3349, 0.6662, 0.6008], ["Ga", 0.3313, 0.1581, 0.6035], ["Ga", 0.4933, 0.4883, 0.6002], ["Ga", 0.6674, 0.824, 0.6028], ["Ga", 0.5012, 0.0016, 0.6001], ["Ga", 0.667, 0.3314, 0.5998], ["Ga", 0.8324, 0.6631, 0.5999], ["Ga", 0.8285, 0.1656, 0.6061], ["N", 0.1662, 0.658, 0.5861], ["N", 0.3324, 0.9979, 0.5866], ["N", 0.1683, 0.1715, 0.5915], ["N", 0.331, 0.4983, 0.5868], ["N", 0.5042, 0.8331, 0.5891], ["N", 0.4946, 0.3216, 0.5877], ["N", 0.6639, 0.6591, 0.5872], ["N", 0.834, 0.9974, 0.5914], ["N", 0.6711, 0.1667, 0.5871], ["N", 0.8321, 0.4998, 0.5855], ["N", 0.0031, 0.8338, 0.589], ["N", 0.9934, 0.3252, 0.5885], ["Ga", 0.1667, 0.665, 0.5451], ["Ga", 0.3337, 0.0008, 0.5455], ["Ga", 0.1677, 0.1685, 0.5474], ["Ga", 0.3323, 0.4993, 0.5457], ["Ga", 0.5006, 0.8331, 0.5463], ["Ga", 0.4991, 0.3312, 0.546], ["Ga", 0.6659, 0.6655, 0.5457], ["Ga", 0.8333, 0.0006, 0.5474], ["Ga", 0.6687, 0.1674, 0.5459], ["Ga", 0.8332, 0.5, 0.5449], ["Ga", 0.0006, 0.8337, 0.5462], ["Ga", 0.9986, 0.3313, 0.5466], ["N", 0.0, 0.5, 0.5321], ["N", 0.1667, 0.8333, 0.5321], ["N", 0.0, 0.0, 0.5321], ["N", 0.1667, 0.3333, 0.5321], ["N", 0.3333, 0.6667, 0.5321], ["N", 0.3333, 0.1667, 0.5321], ["N", 0.5, 0.5, 0.5321], ["N", 0.6667, 0.8333, 0.5321], ["N", 0.5, 0.0, 0.5321], ["N", 0.6667, 0.3333, 0.5321], ["N", 0.8333, 0.6667, 0.5321], ["N", 0.8333, 0.1667, 0.5321], ["Ga", 0.0, 0.5, 0.4902], ["Ga", 0.1667, 0.8333, 0.4902], ["Ga", 0.0, 0.0, 0.4902], ["Ga", 0.1667, 0.3333, 0.4902], ["Ga", 0.3333, 0.6667, 0.4902], ["Ga", 0.3333, 0.1667, 0.4902], ["Ga", 0.5, 0.5, 0.4902], ["Ga", 0.6667, 0.8333, 0.4902], ["Ga", 0.5, 0.0, 0.4902], ["Ga", 0.6667, 0.3333, 0.4902], ["Ga", 0.8333, 0.6667, 0.4902], ["Ga", 0.8333, 0.1667, 0.4902], ["N", 0.1667, 0.6667, 0.4764], ["N", 0.3333, 1.0, 0.4764], ["N", 0.1667, 0.1667, 0.4764], ["N", 0.3333, 0.5, 0.4764], ["N", 0.5, 0.8333, 0.4764], ["N", 0.5, 0.3333, 0.4764], ["N", 0.6667, 0.6667, 0.4764], ["N", 0.8333, 1.0, 0.4764], ["N", 0.6667, 0.1667, 0.4764], ["N", 0.8333, 0.5, 0.4764], ["N", 0.0, 0.8333, 0.4764], ["N", 1.0, 0.3333, 0.4764], ["Ga", 0.1667, 0.6667, 0.4345], ["Ga", 0.3333, 1.0, 0.4345], ["Ga", 0.1667, 0.1667, 0.4345], ["Ga", 0.3333, 0.5, 0.4345], ["Ga", 0.5, 0.8333, 0.4345], ["Ga", 0.5, 0.3333, 0.4345], ["Ga", 0.6667, 0.6667, 0.4345], ["Ga", 0.8333, 1.0, 0.4345], ["Ga", 0.6667, 0.1667, 0.4345], ["Ga", 0.8333, 0.5, 0.4345], ["Ga", 0.0, 0.8333, 0.4345], ["Ga", 1.0, 0.3333, 0.4345], ["N", 0.0, 0.5, 0.4208], ["N", 0.1667, 0.8333, 0.4208], ["N", 0.0, 0.0, 0.4208], ["N", 0.1667, 0.3333, 0.4208], ["N", 0.3333, 0.6667, 0.4208], ["N", 0.3333, 0.1667, 0.4208], ["N", 0.5, 0.5, 0.4208], ["N", 0.6667, 0.8333, 0.4208], ["N", 0.5, 0.0, 0.4208], ["N", 0.6667, 0.3333, 0.4208], ["N", 0.8333, 0.6667, 0.4208], ["N", 0.8333, 0.1667, 0.4208], ["Ga", 0.0, 0.5, 0.3788], ["Ga", 0.1667, 0.8333, 0.3788], ["Ga", 0.0, 0.0, 0.3788], ["Ga", 0.1667, 0.3333, 0.3788], ["Ga", 0.3333, 0.6667, 0.3788], ["Ga", 0.3333, 0.1667, 0.3788], ["Ga", 0.5, 0.5, 0.3788], ["Ga", 0.6667, 0.8333, 0.3788], ["Ga", 0.5, 0.0, 0.3788], ["Ga", 0.6667, 0.3333, 0.3788], ["Ga", 0.8333, 0.6667, 0.3788], ["Ga", 0.8333, 0.1667, 0.3788], ["N", 0.1667, 0.6667, 0.3651], ["N", 0.3333, 1.0, 0.3651], ["N", 0.1667, 0.1667, 0.3651], ["N", 0.3333, 0.5, 0.3651], ["N", 0.5, 0.8333, 0.3651], ["N", 0.5, 0.3333, 0.3651], ["N", 0.6667, 0.6667, 0.3651], ["N", 0.8333, 1.0, 0.3651], ["N", 0.6667, 0.1667, 0.3651], ["N", 0.8333, 0.5, 0.3651], ["N", 0.0, 0.8333, 0.3651], ["N", 1.0, 0.3333, 0.3651], ["H", 0.3333, 1.0, 0.3432], ["H", 0.1667, 0.1667, 0.3432], ["H", 0.3333, 0.5, 0.3432], ["H", 0.5, 0.8333, 0.3432], ["H", 0.6667, 0.6667, 0.3432], ["H", 0.6667, 0.1667, 0.3432], ["H", 0.8333, 0.5, 0.3432], ["H", 0.0, 0.8333, 0.3432], ["H", 1.0, 0.3333, 0.3432], ["Ga", 0.9986, 0.4969, 0.0024], ["Ga", 0.1628, 0.8347, 0.0006], ["Ga", 0.9994, 0.0055, 0.0003], ["Ga", 0.1653, 0.3336, 0.0027], ["Ga", 0.3333, 0.6724, 0.0006], ["Ga", 0.3312, 0.167, 0.0013], ["Ga", 0.4923, 0.4978, 0.9966], ["Ga", 0.6701, 0.8364, 0.002], ["Ga", 0.4991, 0.001, 0.0002], ["Ga", 0.6642, 0.3398, 0.9993], ["Ga", 0.8335, 0.6657, 0.9989], ["Ga", 0.8295, 0.1678, 0.0009], ["N", 0.1647, 0.6692, 0.0139], ["N", 0.3314, 0.9976, 0.0139], ["N", 0.1661, 0.1668, 0.0154], ["N", 0.3333, 0.505, 0.0132], ["N", 0.5026, 0.8369, 0.0143], ["N", 0.4971, 0.3366, 0.0132], ["N", 0.6635, 0.6617, 0.0119], ["N", 0.8349, 0.0051, 0.0151], ["N", 0.6631, 0.1709, 0.013], ["N", 0.8321, 0.5011, 0.014], ["N", 0.9953, 0.835, 0.0132], ["N", 0.9969, 0.3301, 0.0156], ["Ga", 0.1666, 0.6672, 0.0558], ["Ga", 0.3332, 0.9996, 0.0557], ["Ga", 0.1664, 0.1662, 0.0563], ["Ga", 0.3345, 0.501, 0.0554], ["Ga", 0.5005, 0.834, 0.0559], ["Ga", 0.4997, 0.3343, 0.0552], ["Ga", 0.666, 0.6648, 0.0548], ["Ga", 0.8344, 0.0013, 0.0562], ["Ga", 0.6663, 0.1675, 0.0553], ["Ga", 0.8328, 0.5001, 0.0557], ["Ga", 0.9989, 0.8334, 0.0554], ["Ga", 0.9994, 0.3324, 0.0565], ["N", 0.0, 0.5, 0.0694], ["N", 0.1667, 0.8333, 0.0694], ["N", 0.0, 0.0, 0.0694], ["N", 0.1667, 0.3333, 0.0694], ["N", 0.3333, 0.6667, 0.0694], ["N", 0.3333, 0.1667, 0.0694], ["N", 0.5, 0.5, 0.0694], ["N", 0.6667, 0.8333, 0.0694], ["N", 0.5, 0.0, 0.0694], ["N", 0.6667, 0.3333, 0.0694], ["N", 0.8333, 0.6667, 0.0694], ["N", 0.8333, 0.1667, 0.0694], ["Ga", 0.0, 0.5, 0.1114], ["Ga", 0.1667, 0.8333, 0.1114], ["Ga", 0.0, 0.0, 0.1114], ["Ga", 0.1667, 0.3333, 0.1114], ["Ga", 0.3333, 0.6667, 0.1114], ["Ga", 0.3333, 0.1667, 0.1114], ["Ga", 0.5, 0.5, 0.1114], ["Ga", 0.6667, 0.8333, 0.1114], ["Ga", 0.5, 0.0, 0.1114], ["Ga", 0.6667, 0.3333, 0.1114], ["Ga", 0.8333, 0.6667, 0.1114], ["Ga", 0.8333, 0.1667, 0.1114], ["N", 0.1667, 0.6667, 0.1251], ["N", 0.3333, 1.0, 0.1251], ["N", 0.1667, 0.1667, 0.1251], ["N", 0.3333, 0.5, 0.1251], ["N", 0.5, 0.8333, 0.1251], ["N", 0.5, 0.3333, 0.1251], ["N", 0.6667, 0.6667, 0.1251], ["N", 0.8333, 1.0, 0.1251], ["N", 0.6667, 0.1667, 0.1251], ["N", 0.8333, 0.5, 0.1251], ["N", 0.0, 0.8333, 0.1251], ["N", 1.0, 0.3333, 0.1251], ["Ga", 0.1667, 0.6667, 0.167], ["Ga", 0.3333, 1.0, 0.167], ["Ga", 0.1667, 0.1667, 0.167], ["Ga", 0.3333, 0.5, 0.167], ["Ga", 0.5, 0.8333, 0.167], ["Ga", 0.5, 0.3333, 0.167], ["Ga", 0.6667, 0.6667, 0.167], ["Ga", 0.8333, 1.0, 0.167], ["Ga", 0.6667, 0.1667, 0.167], ["Ga", 0.8333, 0.5, 0.167], ["Ga", 0.0, 0.8333, 0.167], ["Ga", 1.0, 0.3333, 0.167], ["N", 0.0, 0.5, 0.1808], ["N", 0.1667, 0.8333, 0.1808], ["N", 0.0, 0.0, 0.1808], ["N", 0.1667, 0.3333, 0.1808], ["N", 0.3333, 0.6667, 0.1808], ["N", 0.3333, 0.1667, 0.1808], ["N", 0.5, 0.5, 0.1808], ["N", 0.6667, 0.8333, 0.1808], ["N", 0.5, 0.0, 0.1808], ["N", 0.6667, 0.3333, 0.1808], ["N", 0.8333, 0.6667, 0.1808], ["N", 0.8333, 0.1667, 0.1808], ["Ga", 0.0, 0.5, 0.2227], ["Ga", 0.1667, 0.8333, 0.2227], ["Ga", 0.0, 0.0, 0.2227], ["Ga", 0.1667, 0.3333, 0.2227], ["Ga", 0.3333, 0.6667, 0.2227], ["Ga", 0.3333, 0.1667, 0.2227], ["Ga", 0.5, 0.5, 0.2227], ["Ga", 0.6667, 0.8333, 0.2227], ["Ga", 0.5, 0.0, 0.2227], ["Ga", 0.6667, 0.3333, 0.2227], ["Ga", 0.8333, 0.6667, 0.2227], ["Ga", 0.8333, 0.1667, 0.2227], ["N", 0.1667, 0.6667, 0.2364], ["N", 0.3333, 1.0, 0.2364], ["N", 0.1667, 0.1667, 0.2364], ["N", 0.3333, 0.5, 0.2364], ["N", 0.5, 0.8333, 0.2364], ["N", 0.5, 0.3333, 0.2364], ["N", 0.6667, 0.6667, 0.2364], ["N", 0.8333, 1.0, 0.2364], ["N", 0.6667, 0.1667, 0.2364], ["N", 0.8333, 0.5, 0.2364], ["N", 0.0, 0.8333, 0.2364], ["N", 1.0, 0.3333, 0.2364], ["H", 0.3333, 1.0, 0.2583], ["H", 0.1667, 0.1667, 0.2583], ["H", 0.3333, 0.5, 0.2583], ["H", 0.5, 0.8333, 0.2583], ["H", 0.6667, 0.6667, 0.2583], ["H", 0.6667, 0.1667, 0.2583], ["H", 0.8333, 0.5, 0.2583], ["H", 0.0, 0.8333, 0.2583], ["H", 1.0, 0.3333, 0.2583], ["O", 0.1719, 0.5912, 0.8625], ["Si", 0.2075, 0.7916, 0.6678], ["Si", 0.8329, 0.5013, 0.65], ["O", 0.4554, 0.458, 0.6379], ["Si", 0.2187, 0.5373, 0.6595], ["Hf", 0.6775, 0.2057, 0.934], ["O", 0.0871, 0.8409, 0.6723], ["O", 0.8753, 0.2169, 0.7037], ["O", 0.3424, 0.5481, 0.8956], ["Hf", 0.9943, 0.1829, 0.9395], ["Si", 0.8523, 0.9204, 0.7338], ["O", 0.4053, 0.6296, 0.8419], ["O", 0.0189, 0.0362, 0.9605], ["O", 0.4544, 0.8559, 0.7369], ["O", 0.8571, 0.3428, 0.9178], ["O", 0.4728, 0.1451, 0.805], ["O", 0.6963, 0.4806, 0.7322], ["O", 0.841, 0.654, 0.6408], ["O", 0.6695, 0.6917, 0.9219], ["Si", 0.0035, 0.7205, 0.9406], ["Hf", 0.1868, 0.0374, 0.9345], ["O", 0.647, 0.7673, 0.8081], ["Si", 0.082, 0.6843, 0.7734], ["Si", 0.1607, 0.0134, 0.6643], ["O", 0.5032, 0.9958, 0.9597], ["O", 0.1673, 0.6331, 0.6771], ["O", 0.8158, 0.1716, 0.6461], ["O", 0.1824, 0.3571, 0.8565], ["O", 0.3396, 0.8463, 0.9142], ["O", 0.2192, 0.9933, 0.8271], ["Si", 0.7641, 0.5016, 0.7634], ["O", 0.9294, 0.5577, 0.7636], ["O", 0.665, 0.9121, 0.867], ["O", 0.025, 0.7484, 0.8652], ["Si", 0.2746, 0.5287, 0.8641], ["O", 0.8239, 0.9789, 0.6779], ["Si", 0.0396, 0.2641, 0.7916], ["O", 0.0011, 0.4691, 0.9649], ["O", 0.5513, 0.8398, 0.9238], ["O", 0.4738, 0.4827, 0.9561], ["Si", 0.9762, 0.2223, 0.7293], ["O", 0.3055, 0.5046, 0.685], ["O", 0.407, 0.7233, 0.7882], ["O", 0.1139, 0.6705, 0.8064], ["Hf", 0.6465, 0.4993, 0.9278], ["O", 0.9075, 0.8196, 0.8153], ["O", 0.8631, 0.8131, 0.7121], ["Hf", 0.3046, 0.1693, 0.7325], ["O", 0.3458, 0.708, 0.962], ["O", 0.535, 0.7635, 0.6925], ["O", 0.6829, 0.3453, 0.7776], ["O", 0.3181, 0.2567, 0.8206], ["O", 0.9357, 0.124, 0.8665], ["O", 0.4583, 0.1347, 0.7466], ["O", 0.6579, 0.3526, 0.9595], ["Si", 0.5193, 0.2299, 0.775], ["Si", 0.7784, 0.7623, 0.7937], ["O", 0.319, 0.1447, 0.963], ["Si", 0.454, 0.2415, 0.8926], ["O", 0.5501, 0.2889, 0.6924], ["O", 0.137, 0.3977, 0.641], ["O", 0.723, 0.8654, 0.9651], ["Hf", 0.4808, 0.1014, 0.6717], ["Si", 0.3475, 0.3589, 0.7937], ["O", 0.0419, 0.6204, 0.9222], ["O", 0.3564, 0.3593, 0.7211], ["O", 0.3368, 0.9148, 0.6858], ["Hf", 0.8451, 0.8136, 0.6696], ["O", 0.9809, 0.0784, 0.7281], ["O", 0.8649, 0.8517, 0.8733], ["O", 0.1213, 0.3638, 0.7243], ["Si", 0.3574, 0.7134, 0.7548], ["O", 0.0997, 0.3959, 0.9203], ["Si", 0.2863, 0.4536, 0.7187], ["O", 0.197, 0.6749, 0.7535], ["Hf", 0.1775, 0.7537, 0.8441], ["Hf", 0.5126, 0.6166, 0.6636], ["O", 0.5302, 0.0553, 0.6371], ["Si", 0.3664, 0.1433, 0.8293], ["Si", 0.5747, 0.8913, 0.713], ["O", 0.6894, 0.3707, 0.6381], ["O", 0.1635, 0.3212, 0.9638], ["Si", 0.0364, 0.2358, 0.8428], ["O", 0.8226, 0.9831, 0.9144], ["O", 0.9423, 0.2316, 0.7639], ["O", 0.8546, 0.645, 0.9583], ["O", 0.1613, 0.1956, 0.9167], ["O", 0.1748, 0.1078, 0.7645], ["O", 0.6089, 0.312, 0.9071], ["O", 0.8211, 0.1668, 0.9605], ["Si", 0.4784, 0.6638, 0.8103], ["O", 0.2394, 0.8136, 0.6343], ["O", 0.4591, 0.5165, 0.8004], ["Si", 0.9118, 0.7459, 0.8863], ["O", 0.7104, 0.9285, 0.7327], ["O", 0.0962, 0.8354, 0.7696], ["O", 0.8607, 0.8828, 0.7679], ["O", 0.2081, 0.0882, 0.6951], ["O", 0.4514, 0.2076, 0.8588], ["O", 0.973, 0.5135, 0.6377], ["Si", 0.0044, 0.4626, 0.9308], ["Si", 0.6696, 0.4511, 0.6985], ["O", 0.004, 0.832, 0.9165], ["O", 0.4307, 0.3149, 0.7709], ["O", 0.6052, 0.0879, 0.9002], ["O", 0.4415, 0.3785, 0.9035], ["O", 0.6456, 0.5768, 0.6854], ["O", 0.2052, 0.3594, 0.7841], ["O", 0.732, 0.6093, 0.7811], ["O", 0.3653, 0.5852, 0.7398], ["O", 0.7991, 0.5922, 0.8974], ["O", 0.3563, 0.6494, 0.6406], ["Hf", 0.3014, 0.4101, 0.927], ["O", 0.9882, 0.318, 0.8197], ["Si", 0.6938, 0.8378, 0.9321], ["Si", 0.7926, 0.1056, 0.6774], ["Si", 0.4225, 0.8436, 0.9419], ["O", 0.3039, 0.0977, 0.6447], ["O", 0.8211, 0.4892, 0.6846], ["O", 0.0373, 0.138, 0.8136], ["Si", 0.8191, 0.9665, 0.8779], ["Hf", 0.4936, 0.9084, 0.883], ["O", 0.3746, 0.8936, 0.8512], ["Hf", 0.0795, 0.9665, 0.7954], ["O", 0.6241, 0.0366, 0.6917], ["O", 0.6771, 0.773, 0.6416], ["O", 0.3359, 0.0966, 0.9058], ["O", 0.0229, 0.9895, 0.6454], ["O", 0.1334, 0.8379, 0.9603]]}, "structure_after_r2scan": {"lattice_angstrom": [[9.567, 5.524, 0.0], [-9.567, 5.524, 0.0], [0.0, 0.0, 46.644]], "sites_fractional": [["Ga", 0.9969, 0.497, 0.5998], ["Ga", 0.1711, 0.8281, 0.5994], ["Ga", 0.0046, 0.0027, 0.6031], ["Ga", 0.1666, 0.3467, 0.604], ["Ga", 0.3359, 0.668, 0.6004], ["Ga", 0.3312, 0.1598, 0.6033], ["Ga", 0.4948, 0.4906, 0.6003], ["Ga", 0.6683, 0.8261, 0.6025], ["Ga", 0.5013, 0.0042, 0.6002], ["Ga", 0.6676, 0.3324, 0.6], ["Ga", 0.833, 0.6649, 0.5998], ["Ga", 0.8292, 0.1666, 0.6054], ["N", 0.1668, 0.66, 0.5862], ["N", 0.3325, 0.9997, 0.5865], ["N", 0.1685, 0.1734, 0.5912], ["N", 0.3324, 0.5003, 0.5866], ["N", 0.5053, 0.8359, 0.589], ["N", 0.4955, 0.3234, 0.5878], ["N", 0.6648, 0.6609, 0.587], ["N", 0.8347, 0.999, 0.5909], ["N", 0.6719, 0.1684, 0.5869], ["N", 0.8328, 0.5012, 0.5856], ["N", 0.0034, 0.8356, 0.5888], ["N", 0.9941, 0.3272, 0.5883], ["Ga", 0.1666, 0.6652, 0.5452], ["Ga", 0.3338, 0.001, 0.5454], ["Ga", 0.1677, 0.1688, 0.5473], ["Ga", 0.3324, 0.4995, 0.5457], ["Ga", 0.5009, 0.8337, 0.5463], ["Ga", 0.4992, 0.3314, 0.546], ["Ga", 0.6661, 0.6657, 0.5456], ["Ga", 0.8335, 0.0008, 0.5473], ["Ga", 0.6686, 0.1675, 0.5458], ["Ga", 0.8332, 0.5001, 0.5449], ["Ga", 0.0005, 0.8338, 0.5461], ["Ga", 0.9987, 0.3317, 0.5466], ["N", 0.0, 0.5, 0.5321], ["N", 0.1667, 0.8333, 0.5321], ["N", 0.0, 0.0, 0.5321], ["N", 0.1667, 0.3333, 0.5321], ["N", 0.3333, 0.6667, 0.5321], ["N", 0.3333, 0.1667, 0.5321], ["N", 0.5, 0.5, 0.5321], ["N", 0.6667, 0.8333, 0.5321], ["N", 0.5, 0.0, 0.5321], ["N", 0.6667, 0.3333, 0.5321], ["N", 0.8333, 0.6667, 0.5321], ["N", 0.8333, 0.1667, 0.5321], ["Ga", 0.0, 0.5, 0.4902], ["Ga", 0.1667, 0.8333, 0.4902], ["Ga", 0.0, 0.0, 0.4902], ["Ga", 0.1667, 0.3333, 0.4902], ["Ga", 0.3333, 0.6667, 0.4902], ["Ga", 0.3333, 0.1667, 0.4902], ["Ga", 0.5, 0.5, 0.4902], ["Ga", 0.6667, 0.8333, 0.4902], ["Ga", 0.5, 0.0, 0.4902], ["Ga", 0.6667, 0.3333, 0.4902], ["Ga", 0.8333, 0.6667, 0.4902], ["Ga", 0.8333, 0.1667, 0.4902], ["N", 0.1667, 0.6667, 0.4764], ["N", 0.3333, 1.0, 0.4764], ["N", 0.1667, 0.1667, 0.4764], ["N", 0.3333, 0.5, 0.4764], ["N", 0.5, 0.8333, 0.4764], ["N", 0.5, 0.3333, 0.4764], ["N", 0.6667, 0.6667, 0.4764], ["N", 0.8333, 1.0, 0.4764], ["N", 0.6667, 0.1667, 0.4764], ["N", 0.8333, 0.5, 0.4764], ["N", 0.0, 0.8333, 0.4764], ["N", 1.0, 0.3333, 0.4764], ["Ga", 0.1667, 0.6667, 0.4345], ["Ga", 0.3333, 1.0, 0.4345], ["Ga", 0.1667, 0.1667, 0.4345], ["Ga", 0.3333, 0.5, 0.4345], ["Ga", 0.5, 0.8333, 0.4345], ["Ga", 0.5, 0.3333, 0.4345], ["Ga", 0.6667, 0.6667, 0.4345], ["Ga", 0.8333, 1.0, 0.4345], ["Ga", 0.6667, 0.1667, 0.4345], ["Ga", 0.8333, 0.5, 0.4345], ["Ga", 0.0, 0.8333, 0.4345], ["Ga", 1.0, 0.3333, 0.4345], ["N", 0.0, 0.5, 0.4208], ["N", 0.1667, 0.8333, 0.4208], ["N", 0.0, 0.0, 0.4208], ["N", 0.1667, 0.3333, 0.4208], ["N", 0.3333, 0.6667, 0.4208], ["N", 0.3333, 0.1667, 0.4208], ["N", 0.5, 0.5, 0.4208], ["N", 0.6667, 0.8333, 0.4208], ["N", 0.5, 0.0, 0.4208], ["N", 0.6667, 0.3333, 0.4208], ["N", 0.8333, 0.6667, 0.4208], ["N", 0.8333, 0.1667, 0.4208], ["Ga", 0.0, 0.5, 0.3788], ["Ga", 0.1667, 0.8333, 0.3788], ["Ga", 0.0, 0.0, 0.3788], ["Ga", 0.1667, 0.3333, 0.3788], ["Ga", 0.3333, 0.6667, 0.3788], ["Ga", 0.3333, 0.1667, 0.3788], ["Ga", 0.5, 0.5, 0.3788], ["Ga", 0.6667, 0.8333, 0.3788], ["Ga", 0.5, 0.0, 0.3788], ["Ga", 0.6667, 0.3333, 0.3788], ["Ga", 0.8333, 0.6667, 0.3788], ["Ga", 0.8333, 0.1667, 0.3788], ["N", 0.1667, 0.6667, 0.3651], ["N", 0.3333, 1.0, 0.3651], ["N", 0.1667, 0.1667, 0.3651], ["N", 0.3333, 0.5, 0.3651], ["N", 0.5, 0.8333, 0.3651], ["N", 0.5, 0.3333, 0.3651], ["N", 0.6667, 0.6667, 0.3651], ["N", 0.8333, 1.0, 0.3651], ["N", 0.6667, 0.1667, 0.3651], ["N", 0.8333, 0.5, 0.3651], ["N", 0.0, 0.8333, 0.3651], ["N", 1.0, 0.3333, 0.3651], ["H", 0.3333, 1.0, 0.3432], ["H", 0.1667, 0.1667, 0.3432], ["H", 0.3333, 0.5, 0.3432], ["H", 0.5, 0.8333, 0.3432], ["H", 0.6667, 0.6667, 0.3432], ["H", 0.6667, 0.1667, 0.3432], ["H", 0.8333, 0.5, 0.3432], ["H", 0.0, 0.8333, 0.3432], ["H", 1.0, 0.3333, 0.3432], ["Ga", 0.0001, 0.4965, 0.002], ["Ga", 0.1643, 0.8346, 0.0005], ["Ga", 0.0006, 0.0056, 0.9998], ["Ga", 0.1671, 0.3337, 0.0022], ["Ga", 0.3344, 0.6722, 0.0004], ["Ga", 0.3326, 0.1668, 0.001], ["Ga", 0.4941, 0.4979, 0.9963], ["Ga", 0.6716, 0.8361, 0.0018], ["Ga", 0.5005, 0.0005, 1.0], ["Ga", 0.6657, 0.3396, 0.999], ["Ga", 0.8355, 0.6657, 0.9988], ["Ga", 0.831, 0.1674, 0.0005], ["N", 0.1659, 0.669, 0.0138], ["N", 0.333, 0.9976, 0.0137], ["N", 0.1676, 0.1669, 0.0151], ["N", 0.3349, 0.505, 0.013], ["N", 0.504, 0.8365, 0.0142], ["N", 0.4987, 0.3366, 0.0131], ["N", 0.6655, 0.6619, 0.0118], ["N", 0.8363, 0.0049, 0.0149], ["N", 0.6645, 0.1706, 0.0128], ["N", 0.8338, 0.5011, 0.0138], ["N", 0.997, 0.8354, 0.013], ["N", 0.9985, 0.3299, 0.0153], ["Ga", 0.1668, 0.6672, 0.0557], ["Ga", 0.3334, 0.9996, 0.0556], ["Ga", 0.1665, 0.1662, 0.0561], ["Ga", 0.3345, 0.501, 0.0552], ["Ga", 0.5006, 0.8341, 0.0558], ["Ga", 0.5, 0.3344, 0.055], ["Ga", 0.6661, 0.6648, 0.0547], ["Ga", 0.8346, 0.0014, 0.056], ["Ga", 0.6664, 0.1675, 0.0552], ["Ga", 0.8329, 0.5001, 0.0555], ["Ga", 0.999, 0.8336, 0.0553], ["Ga", 0.9996, 0.3323, 0.0563], ["N", 0.0, 0.5, 0.0694], ["N", 0.1667, 0.8333, 0.0694], ["N", 0.0, 0.0, 0.0694], ["N", 0.1667, 0.3333, 0.0694], ["N", 0.3333, 0.6667, 0.0694], ["N", 0.3333, 0.1667, 0.0694], ["N", 0.5, 0.5, 0.0694], ["N", 0.6667, 0.8333, 0.0694], ["N", 0.5, 0.0, 0.0694], ["N", 0.6667, 0.3333, 0.0694], ["N", 0.8333, 0.6667, 0.0694], ["N", 0.8333, 0.1667, 0.0694], ["Ga", 0.0, 0.5, 0.1114], ["Ga", 0.1667, 0.8333, 0.1114], ["Ga", 0.0, 0.0, 0.1114], ["Ga", 0.1667, 0.3333, 0.1114], ["Ga", 0.3333, 0.6667, 0.1114], ["Ga", 0.3333, 0.1667, 0.1114], ["Ga", 0.5, 0.5, 0.1114], ["Ga", 0.6667, 0.8333, 0.1114], ["Ga", 0.5, 0.0, 0.1114], ["Ga", 0.6667, 0.3333, 0.1114], ["Ga", 0.8333, 0.6667, 0.1114], ["Ga", 0.8333, 0.1667, 0.1114], ["N", 0.1667, 0.6667, 0.1251], ["N", 0.3333, 1.0, 0.1251], ["N", 0.1667, 0.1667, 0.1251], ["N", 0.3333, 0.5, 0.1251], ["N", 0.5, 0.8333, 0.1251], ["N", 0.5, 0.3333, 0.1251], ["N", 0.6667, 0.6667, 0.1251], ["N", 0.8333, 1.0, 0.1251], ["N", 0.6667, 0.1667, 0.1251], ["N", 0.8333, 0.5, 0.1251], ["N", 0.0, 0.8333, 0.1251], ["N", 1.0, 0.3333, 0.1251], ["Ga", 0.1667, 0.6667, 0.167], ["Ga", 0.3333, 1.0, 0.167], ["Ga", 0.1667, 0.1667, 0.167], ["Ga", 0.3333, 0.5, 0.167], ["Ga", 0.5, 0.8333, 0.167], ["Ga", 0.5, 0.3333, 0.167], ["Ga", 0.6667, 0.6667, 0.167], ["Ga", 0.8333, 1.0, 0.167], ["Ga", 0.6667, 0.1667, 0.167], ["Ga", 0.8333, 0.5, 0.167], ["Ga", 0.0, 0.8333, 0.167], ["Ga", 1.0, 0.3333, 0.167], ["N", 0.0, 0.5, 0.1808], ["N", 0.1667, 0.8333, 0.1808], ["N", 0.0, 0.0, 0.1808], ["N", 0.1667, 0.3333, 0.1808], ["N", 0.3333, 0.6667, 0.1808], ["N", 0.3333, 0.1667, 0.1808], ["N", 0.5, 0.5, 0.1808], ["N", 0.6667, 0.8333, 0.1808], ["N", 0.5, 0.0, 0.1808], ["N", 0.6667, 0.3333, 0.1808], ["N", 0.8333, 0.6667, 0.1808], ["N", 0.8333, 0.1667, 0.1808], ["Ga", 0.0, 0.5, 0.2227], ["Ga", 0.1667, 0.8333, 0.2227], ["Ga", 0.0, 0.0, 0.2227], ["Ga", 0.1667, 0.3333, 0.2227], ["Ga", 0.3333, 0.6667, 0.2227], ["Ga", 0.3333, 0.1667, 0.2227], ["Ga", 0.5, 0.5, 0.2227], ["Ga", 0.6667, 0.8333, 0.2227], ["Ga", 0.5, 0.0, 0.2227], ["Ga", 0.6667, 0.3333, 0.2227], ["Ga", 0.8333, 0.6667, 0.2227], ["Ga", 0.8333, 0.1667, 0.2227], ["N", 0.1667, 0.6667, 0.2364], ["N", 0.3333, 1.0, 0.2364], ["N", 0.1667, 0.1667, 0.2364], ["N", 0.3333, 0.5, 0.2364], ["N", 0.5, 0.8333, 0.2364], ["N", 0.5, 0.3333, 0.2364], ["N", 0.6667, 0.6667, 0.2364], ["N", 0.8333, 1.0, 0.2364], ["N", 0.6667, 0.1667, 0.2364], ["N", 0.8333, 0.5, 0.2364], ["N", 0.0, 0.8333, 0.2364], ["N", 1.0, 0.3333, 0.2364], ["H", 0.3333, 1.0, 0.2583], ["H", 0.1667, 0.1667, 0.2583], ["H", 0.3333, 0.5, 0.2583], ["H", 0.5, 0.8333, 0.2583], ["H", 0.6667, 0.6667, 0.2583], ["H", 0.6667, 0.1667, 0.2583], ["H", 0.8333, 0.5, 0.2583], ["H", 0.0, 0.8333, 0.2583], ["H", 1.0, 0.3333, 0.2583], ["O", 0.1738, 0.5981, 0.8622], ["Si", 0.2073, 0.8, 0.6681], ["Si", 0.8341, 0.5046, 0.6502], ["O", 0.4594, 0.4651, 0.638], ["Si", 0.2204, 0.5456, 0.6591], ["Hf", 0.68, 0.2061, 0.9336], ["O", 0.0865, 0.8485, 0.6727], ["O", 0.8731, 0.2206, 0.7028], ["O", 0.3448, 0.55, 0.8946], ["Hf", 0.9976, 0.1856, 0.9389], ["Si", 0.8532, 0.9283, 0.7336], ["O", 0.4042, 0.6345, 0.841], ["O", 0.0213, 0.0384, 0.9601], ["O", 0.454, 0.8646, 0.7362], ["O", 0.8602, 0.3429, 0.9175], ["O", 0.4733, 0.1534, 0.804], ["O", 0.6968, 0.4936, 0.7321], ["O", 0.8435, 0.6571, 0.6405], ["O", 0.6738, 0.6938, 0.9216], ["Si", 0.0064, 0.7219, 0.9404], ["Hf", 0.19, 0.0394, 0.9341], ["O", 0.6451, 0.774, 0.8072], ["Si", 0.081, 0.6922, 0.773], ["Si", 0.1606, 0.0211, 0.6641], ["O", 0.5067, 0.9955, 0.9594], ["O", 0.1695, 0.6417, 0.6768], ["O", 0.8145, 0.1708, 0.6452], ["O", 0.1808, 0.3625, 0.8553], ["O", 0.3414, 0.8477, 0.9141], ["O", 0.2215, 0.9993, 0.8265], ["Si", 0.7653, 0.5114, 0.7632], ["O", 0.9299, 0.5647, 0.7629], ["O", 0.6664, 0.9129, 0.8664], ["O", 0.0294, 0.7556, 0.8647], ["Si", 0.2748, 0.5334, 0.8634], ["O", 0.823, 0.9809, 0.6778], ["Si", 0.0369, 0.271, 0.791], ["O", 0.0043, 0.4707, 0.9645], ["O", 0.5513, 0.8372, 0.9234], ["O", 0.4778, 0.4847, 0.9558], ["Si", 0.9746, 0.2296, 0.7287], ["O", 0.3059, 0.5115, 0.6844], ["O", 0.4059, 0.7309, 0.7873], ["O", 0.1147, 0.678, 0.8059], ["Hf", 0.6518, 0.5017, 0.9275], ["O", 0.9075, 0.8317, 0.8154], ["O", 0.8664, 0.8208, 0.7123], ["Hf", 0.3033, 0.1759, 0.7322], ["O", 0.3469, 0.7079, 0.9617], ["O", 0.533, 0.7709, 0.6917], ["O", 0.6834, 0.3542, 0.7768], ["O", 0.3176, 0.2623, 0.8196], ["O", 0.9352, 0.1277, 0.8659], ["O", 0.4598, 0.1434, 0.7456], ["O", 0.6613, 0.3534, 0.9592], ["Si", 0.5202, 0.2382, 0.774], ["Si", 0.7793, 0.7722, 0.7936], ["O", 0.3219, 0.146, 0.9626], ["Si", 0.4567, 0.2446, 0.892], ["O", 0.5503, 0.3017, 0.6922], ["O", 0.141, 0.4061, 0.6403], ["O", 0.724, 0.8675, 0.9648], ["Hf", 0.4827, 0.1128, 0.6716], ["Si", 0.3453, 0.3646, 0.7927], ["O", 0.044, 0.6216, 0.9218], ["O", 0.3515, 0.365, 0.7208], ["O", 0.3378, 0.9257, 0.6853], ["Hf", 0.8464, 0.8164, 0.67], ["O", 0.9813, 0.0868, 0.7277], ["O", 0.8695, 0.8571, 0.8733], ["O", 0.1175, 0.3724, 0.7229], ["Si", 0.356, 0.7221, 0.7541], ["O", 0.1033, 0.3985, 0.9198], ["Si", 0.2832, 0.4607, 0.7182], ["O", 0.1969, 0.6875, 0.7527], ["Hf", 0.1812, 0.7608, 0.8436], ["Hf", 0.5139, 0.6243, 0.6632], ["O", 0.5276, 0.0658, 0.6367], ["Si", 0.3677, 0.1503, 0.8285], ["Si", 0.5742, 0.8979, 0.7125], ["O", 0.6909, 0.3726, 0.6383], ["O", 0.1667, 0.3233, 0.9634], ["Si", 0.0339, 0.2409, 0.8421], ["O", 0.8227, 0.985, 0.914], ["O", 0.9405, 0.2396, 0.763], ["O", 0.8572, 0.646, 0.958], ["O", 0.1639, 0.1976, 0.9164], ["O", 0.1752, 0.1151, 0.7642], ["O", 0.6116, 0.3131, 0.9066], ["O", 0.8245, 0.1681, 0.9603], ["Si", 0.477, 0.6702, 0.8093], ["O", 0.2358, 0.8206, 0.6345], ["O", 0.4561, 0.523, 0.7989], ["Si", 0.9158, 0.7504, 0.8861], ["O", 0.7097, 0.9337, 0.732], ["O", 0.0914, 0.8417, 0.7695], ["O", 0.8606, 0.8923, 0.7677], ["O", 0.2067, 0.0968, 0.6945], ["O", 0.4522, 0.2143, 0.858], ["O", 0.9729, 0.5134, 0.6379], ["Si", 0.0071, 0.4641, 0.9304], ["Si", 0.6719, 0.4626, 0.6985], ["O", 0.0072, 0.8337, 0.9165], ["O", 0.4305, 0.3224, 0.77], ["O", 0.6082, 0.0881, 0.8999], ["O", 0.4436, 0.3805, 0.903], ["O", 0.6522, 0.5906, 0.6849], ["O", 0.2024, 0.3645, 0.7831], ["O", 0.7355, 0.6194, 0.7812], ["O", 0.3615, 0.593, 0.739], ["O", 0.8025, 0.5954, 0.8968], ["O", 0.3582, 0.6575, 0.6402], ["Hf", 0.3045, 0.4129, 0.9264], ["O", 0.9848, 0.3231, 0.8191], ["Si", 0.6956, 0.8389, 0.9318], ["Si", 0.7916, 0.1074, 0.6768], ["Si", 0.4244, 0.8435, 0.9417], ["O", 0.303, 0.1059, 0.6444], ["O", 0.8221, 0.4962, 0.6847], ["O", 0.0356, 0.1447, 0.8128], ["Si", 0.8205, 0.9696, 0.8776], ["Hf", 0.4949, 0.9088, 0.8828], ["O", 0.3787, 0.8991, 0.8509], ["Hf", 0.0801, 0.975, 0.7954], ["O", 0.6239, 0.042, 0.6909], ["O", 0.6789, 0.7777, 0.6411], ["O", 0.3387, 0.0994, 0.9052], ["O", 0.0223, 0.993, 0.6448], ["O", 0.1359, 0.8384, 0.9602]]}, "definitions": "The barrier for holes is the channel's valence edge less the insulator's, and that for electrons is the insulator's conduction edge less the channel's. By our own rule, the glass's valence edge passes over one filled level for every 20 anions, which in oxides usually puts it 0.2 to 0.7 eV under the highest, and with nitrogen can put it further. Its conduction edge passes over up to as many empty levels that are spread over fewer than ten atoms.", "notes_on_the_results": {"known_limit": "Against 12 measured cases on GaN and SiC, ten of this method's conduction edges were within about 0.8 eV, as often high as low. MgO's was about 3 eV too low, and that of an oxide of Al and Ti 1.5 eV too high. So a change in the barrier for electrons between insulators was no better than predicting none. "}, "run_times": ["r²SCAN and HSE06 on the channel's crystal (4 atoms): 11 s on 16 vCPUs (Intel Xeon).", "melt, quench and vibrations of the glass with PET-MAD, 6 runs (111 atoms): 2,100 to 2,562 s each on 4 vCPUs (AMD EPYC).", "r²SCAN relaxation of the glass in the DFT code, 6 runs (111 atoms): 136 to 384 s each on 16 vCPUs (AMD EPYC, Intel Xeon).", "levels of the glass in the DFT code, once with HSE06 and twice with dielectric-dependent PBE0, 6 runs (111 atoms): 381 to 595 s each on 16 vCPUs (AMD EPYC, Intel Xeon).", "melt and quench of the insulator on the channel with PET-MAD, 10 runs (297 atoms): 703 to 1,660 s each on 16 vCPUs (AMD EPYC, Intel Xeon).", "r²SCAN relaxation of the stack in the DFT code, 10 runs (387 atoms): 395 to 1,138 s each on 16 vCPUs (AMD EPYC, Intel Xeon)."]}